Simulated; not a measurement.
{"subject": "Segregation of Zr to the coincidence interface of Cu(001) with TiN(001)", "series": ["Guests at the coincidence interface of Cu(001) with TiN(001), in which the guest changes", "Zr at the interfaces of Cu (fcc), in which the other material or the faces that meet changes"], "method": "Plane-wave PAW r²SCAN, at a cutoff of 510 eV, with no spin–orbit coupling, zero-point energy or entropy. The periodic cell has 177 sites and one guest for every 0.83 nm² of the interface, 9.1 Å from its images. Its size is fixed, and its second interface, whose atoms are held, is 15.0 Å away across the Cu. The learned potential PET-MAD proposed forms at the interface from 29 starts. r²SCAN relaxed 7 of those forms, mostly the likeliest to be lowest. The perfect crystal, in a cell of 108 sites, was searched likewise. The starts had the guest both on sites and in holes, and an atom that it replaces goes to the perfect crystal. A guest beside a vacancy wasn't tried, and a large one may lie lower there. Nor was it tried on the sites of the TiN or inside that, where it may lie lower. Relaxations ran to 0.015 eV/Å, looser than the program's default, on 5 k-points with a Gaussian smearing of 0.25 eV. Each energy is a single point on 30 k-points, at a smearing of 0.15 eV, with a search for lower electronic states, extrapolated to no smearing. In those the program solves a few k-points and interpolates to the rest, which isn't its default, and the search's trials take a coarser mesh. The other cells' meshes are about as dense. The other methods are such single points on r²SCAN's lowest structures, scaled to their own volume of Cu: PBEsol (480 eV, lengths × 0.9964) and RPBE (480 eV, lengths × 1.0269). Neighbours are an element's atoms up to 1.25 times as far as its nearest. A segregation energy is a form's energy less that of the guest's lowest form in the perfect crystal, so a negative one means that the interface binds it. Whether the guest would dissolve or precipitate isn't tested.", "known_errors": "In our tests on 6 cases at interfaces, twice the area moved the lowest segregation energy by 0.04 eV on average (8% of the mean size, and at most 0.11 eV), and the change in the work of separation by 0.07 eV on average (8% of the mean size, and at most 0.18 eV). Harder searches on other potentials found a form over 0.05 eV lower, in the bulk or at the interface, in none of 20 random cases, and on the faces in 4 of 20. None of those tests had a compound wire or SiO2. ", "lab_check": "Too few measurements could be compared to pass or fail our segregation energies at interfaces. Against the only one, a loosely measured enthalpy at Al's interface with Al₂O₃, r²SCAN bound the guest too weakly, by 57% of the measured size.", "clean_interface": {"method": "r²SCAN", "surface_cells_of_wire_and_partner": [13, 9], "angle_between_their_shortest_lattice_vectors_deg": 33.7, "wire_strain_percent": 0, "partner_principal_strains_percent": [1.5, 1.5], "wire_thickness_A": 15.0, "partner_thickness_A": 8.6, "wire_atoms_in_a_full_layer": 13, "wire_atoms_added_at_the_interface": 1, "wires_outer_layers": [{"atoms": 14, "spacing_from_the_partners_first_layer_A": 2.32}], "pairs_across_the_interface": {"Cu-N": {"shortest_A": 1.99, "within_2.44_A": {"pairs_per_nm2": 7.2, "mean_A": 2.01}}, "Cu-Ti": {"shortest_A": 2.67, "within_3.5_A": {"pairs_per_nm2": 45.7, "mean_A": 2.96}}}, "work_of_separation_J_m2": 1.44, "parted_face": "The faces keep the interface's own arrangement or number of atoms, so they aren't both perfect.", "work_of_adhesion_against_a_perfect_face_J_m2": 1.32, "work_of_parting_one_layer_within_the_wire_J_m2": 2.85, "found_by": "learned potentials' searches over translations and the number of the wire's atoms, with the lowest forms relaxed in r²SCAN. The orientation and termination were chosen, and the interface was kept sharp."}, "in_the_perfect_crystal": [{"form": "in place of Cu", "r²SCAN": {"site_without_the_guest": {"neighbours": "12 Cu at a mean 2.53 Å", "Voronoi_volume_A3": 11.4}, "guest_to_neighbours_A": {"Cu": [2.63, 2.63, 2.63, 2.63, 2.63, 2.63, 2.63, 2.63, 2.63, 2.63, 2.63, 2.63]}, "guest_Voronoi_volume_A3": 12.9, "largest_move_of_the_host_A": 0.11, "guest_Bader_charge_e": 1.51}}], "at_the_interface": [{"form": "in place of Cu, 0.9 Å from the plane", "such_places_per_nm2": 2.41, "r²SCAN": {"site_without_the_guest": {"neighbours": "1 N at a mean 2.05 Å, 9 Cu at a mean 2.69 Å and 4 Ti at a mean 2.98 Å", "Voronoi_volume_A3": 12.8}, "guest_to_neighbours_A": {"N": [2.15], "Cu": [2.62, 2.64, 2.66, 2.69, 2.71, 2.83, 2.89, 2.92, 2.99, 3.07]}, "guest_Voronoi_volume_A3": 14.4, "largest_move_of_the_host_A": 0.45, "guest_Bader_charge_e": 1.57, "segregation_energy_eV": -1.46}}, {"form": "in place of Cu, 2.6 Å from the plane (the roomiest site)", "such_places_per_nm2": 2.41, "r²SCAN": {"site_without_the_guest": {"neighbours": "13 Cu at a mean 2.70 Å", "Voronoi_volume_A3": 13.3}, "guest_to_neighbours_A": {"Cu": [2.64, 2.67, 2.69, 2.7, 2.74, 2.76, 2.77, 2.79, 2.8, 2.81, 2.84, 2.94, 2.94, 3.17]}, "guest_Voronoi_volume_A3": 14.7, "largest_move_of_the_host_A": 0.4, "guest_Bader_charge_e": 1.63, "segregation_energy_eV": -1.46}}, {"form": "in place of Cu, 0.8 Å from the plane", "such_places_per_nm2": 2.41, "r²SCAN": {"site_without_the_guest": {"neighbours": "1 N at a mean 2.00 Å and 7 Cu at a mean 2.61 Å", "Voronoi_volume_A3": 12.7}, "guest_to_neighbours_A": {"N": [2.13], "Cu": [2.54, 2.57, 2.6, 2.65, 2.69, 2.84, 2.9, 3.02, 3.09]}, "guest_Voronoi_volume_A3": 14.3, "largest_move_of_the_host_A": 0.26, "guest_Bader_charge_e": 1.57, "segregation_energy_eV": -1.3}}, {"form": "in place of Cu, 1.3 Å from the plane", "such_places_per_nm2": 2.41, "r²SCAN": {"site_without_the_guest": {"neighbours": "8 Cu at a mean 2.52 Å, 1 N at a mean 2.57 Å and 3 Ti at a mean 3.12 Å", "Voronoi_volume_A3": 12.7}, "guest_off_that_site_A": 0.48, "guest_to_neighbours_A": {"N": [2.17], "Cu": [2.57, 2.58, 2.69, 2.75, 2.79, 2.84, 2.84, 2.92, 3.2], "Ti": [2.92, 3.08, 3.25, 3.42]}, "guest_Voronoi_volume_A3": 14.7, "largest_move_of_the_host_A": 0.48, "guest_Bader_charge_e": 1.54, "segregation_energy_eV": -1.3}}, {"form": "in place of Cu, 3.0 Å from the plane", "such_places_per_nm2": 2.41, "r²SCAN": {"site_without_the_guest": {"neighbours": "12 Cu at a mean 2.56 Å", "Voronoi_volume_A3": 12.0}, "guest_off_that_site_A": 0.58, "guest_to_neighbours_A": {"Cu": [2.63, 2.67, 2.68, 2.7, 2.73, 2.74, 2.74, 2.75, 2.8, 2.87, 2.88, 2.95, 3.0, 3.15]}, "guest_Voronoi_volume_A3": 14.7, "largest_move_of_the_host_A": 1.09, "guest_Bader_charge_e": 1.63, "segregation_energy_eV": -1.18}}, {"form": "in place of Cu, 2.7 Å from the plane", "such_places_per_nm2": 2.41, "r²SCAN": {"site_without_the_guest": {"neighbours": "11 Cu at a mean 2.50 Å", "Voronoi_volume_A3": 11.5}, "guest_off_that_site_A": 0.77, "guest_to_neighbours_A": {"Cu": [2.58, 2.65, 2.67, 2.69, 2.69, 2.77, 2.79, 2.79, 2.8, 2.84, 2.91, 2.95, 3.06, 3.1]}, "guest_Voronoi_volume_A3": 14.8, "largest_move_of_the_host_A": 1.29, "guest_Bader_charge_e": 1.62, "segregation_energy_eV": -1.1}}, {"form": "in place of Cu, 3.1 Å from the plane (the tightest site)", "such_places_per_nm2": 2.41, "r²SCAN": {"site_without_the_guest": {"neighbours": "11 Cu at a mean 2.51 Å", "Voronoi_volume_A3": 11.5}, "guest_to_neighbours_A": {"Cu": [2.43, 2.65, 2.71, 2.72, 2.73, 2.75, 2.76, 2.77, 2.82, 2.82, 2.96]}, "guest_Voronoi_volume_A3": 14.7, "largest_move_of_the_host_A": 0.87, "guest_Bader_charge_e": 1.6, "segregation_energy_eV": -0.71}}], "lowest_form": {"segregation_energy_eV": {"r²SCAN": -1.46, "PBEsol": -1.42, "RPBE": -1.47}, "agreement": "The methods agree on the sign. In r²SCAN, PBEsol and RPBE the interface binds the guest. They span 0.05 eV, or 3% of the largest."}, "cohesion": {"method": "The cell is parted between its two materials by 13 Å of vacuum, with a dipole correction, and relaxed. The change in the work of separation is the guest's energy on the faces less that in its lowest form at the interface (Rice and Wang's measure), so a positive one strengthens it and a negative one embrittles it. This is ideal brittle parting, with no plasticity, and it matters only as far as the guest gathers there. r²SCAN relaxed 6 of the potential's forms on the faces. The two materials stay joined at the cell's second interface.", "lab_check": "This sort missed its lab check, of the sign of a guest's effect on adhesion. With the guest in the lowest form that counted on either face, r²SCAN (in some cases r²SCAN+rVV10) had the right sign in 12 of 13 cases where it lowers a measured adhesion, and in 6 of 11 where it raises one (3 of 11 before we found values on oxides' faces unsound, and stopped counting them). With the guest kept on the wire's face those were 9 of 13 and 9 of 11. Most of the measurements are loose, and a bare face can be far more reactive than a real one.", "with_the_guest_on_the_face_of_the_wire": {"form": "in place of Cu, 1.1 Å beneath the outermost plane of the face of Cu, though open to the vacuum", "r²SCAN": {"site_without_the_guest": {"neighbours": "9 Cu at a mean 2.52 Å"}, "guest_off_that_site_A": 0.39, "guest_to_neighbours_A": {"Cu": [2.61, 2.67, 2.67, 2.73, 2.75, 2.75, 2.76, 2.76, 2.84]}, "largest_move_of_the_host_A": 0.37, "guest_Bader_charge_e": 1.53, "change_in_work_function_eV": -0.08, "segregation_energy_eV": -0.51}, "change_in_work_of_separation_eV_per_guest": {"r²SCAN": 0.96, "PBEsol": 0.95, "RPBE": 1.29}, "at_this_coverage": {"r²SCAN": {"J_m2": 0.19, "percent_of_the_clean_work": 12.9}}, "agreement": "The methods agree on the sign. In r²SCAN, PBEsol and RPBE it raises the work of separation of the interface. They span 0.34 eV, or 26% of the largest."}, "with_the_guest_on_the_face_of_the_other_material": {"form": "added, 1.7 Å beyond the outermost plane of the face of TiN", "r²SCAN": {"guest_to_neighbours_A": {"N": [2.12, 2.12], "Ti": [2.57, 2.57]}, "largest_move_of_the_host_A": 0.25, "guest_Bader_charge_e": 0.82, "change_in_work_function_eV": -0.27, "segregation_energy_eV": 2.03}, "change_in_work_of_separation_eV_per_guest": {"r²SCAN": 3.49, "PBEsol": 3.5, "RPBE": 3.35}, "at_this_coverage": {"r²SCAN": {"J_m2": 0.67, "percent_of_the_clean_work": 46.7}}, "agreement": "The methods agree on the sign. In r²SCAN, PBEsol and RPBE it raises the work of this parting, which isn't the easiest. They span 0.15 eV, or 4% of the largest."}}, "structure": {"about": "The lowest form at the interface, relaxed in r²SCAN, in Å, from the guest outwards. The interface is normal to z.", "cell": [[-7.585, 5.057, 0.0], [-5.057, -7.585, 0.0], [3.792, -2.528, 23.66]], "atoms": "Zr 0.00 0.00 0.00; N -0.23 0.21 2.13; Cu -2.55 -0.14 -0.58; Cu -0.78 1.18 -2.23; Cu 0.48 2.59 -0.37; Cu 2.38 -1.21 0.33; Cu -0.86 -1.43 -2.14; Cu 0.59 -2.74 -0.41; Cu 1.81 1.11 -1.95; Cu -1.75 -2.33 0.21; Cu -1.99 2.22 -0.25; Ti 0.18 -1.98 2.26; Ti 1.89 0.78 2.25; Cu 1.78 -1.42 -2.05; Ti -2.43 -0.13 2.15; Ti -0.67 2.39 2.18; N 2.30 -1.47 2.26; N -1.95 -2.31 2.20; N 1.43 2.78 2.23; Cu 0.56 -0.16 -3.85; Cu 3.90 0.69 0.23; N -2.78 1.93 2.21; Cu 2.94 2.82 -0.42; Cu -3.25 1.21 -2.38; Ti -0.27 0.24 4.20; Cu -0.83 3.68 -2.10; Cu -3.31 -1.41 -2.40; Cu -1.96 -0.13 -4.00; Cu -0.75 -3.88 -2.18; Cu 3.15 -3.30 -0.43; N 0.58 -3.98 2.24; Cu 0.51 2.36 -3.95; N 3.94 1.08 2.22; Cu 1.77 3.62 -2.35; N 0.15 -1.86 4.29; N 1.84 0.67 4.26; Cu 4.24 -1.24 -1.62; Cu 0.53 -2.66 -3.91; N -2.37 -0.18 4.23; Cu -4.82 -0.57 0.23; Cu -4.03 -2.67 -0.54; Cu -1.33 4.69 0.15; N -0.68 2.34 4.23; Cu 3.06 -0.15 -3.83; Cu 1.78 -4.02 -2.21; Cu 4.30 1.19 -2.11; Ti 2.66 -3.56 2.21; N -4.48 -0.60 2.19; Ti 2.26 -1.44 4.29; Ti 4.40 -1.11 2.23; N -1.12 4.45 2.18; Cu -2.01 2.48 -3.98; Ti -1.50 -4.40 2.21; Cu 0.45 -5.17 -0.38; Ti -1.96 -2.28 4.28; Cu -1.99 -2.70 -4.02; Ti 1.42 2.79 4.31; Ti -4.03 -2.76 2.17; Ti -2.79 1.91 4.30; Cu 3.07 2.34 -3.95; Cu -0.72 1.12 -5.72; Ti 0.58 -3.98 4.34; Cu -0.70 -1.41 -5.71; Ti 3.95 1.08 4.30; Cu 1.79 1.09 -5.70; Cu -4.58 -0.14 -3.99; Cu 1.79 -1.39 -5.70; N 2.68 -3.56 4.27; N 4.38 -1.02 4.26; Ti -4.48 -0.61 4.28; Ti -1.10 4.45 4.28; Cu -5.78 -1.45 -1.99; N -1.53 -4.39 4.27; Cu 0.43 4.89 -3.97; N -0.28 0.24 6.39; N -4.06 -2.70 4.23; Cu -4.55 2.46 -3.93; Ti 0.96 -6.05 2.24; Cu 0.51 -5.22 -3.93; Cu -2.06 4.93 -3.85; Ti 0.15 -1.86 6.39; Ti 1.83 0.67 6.37; Cu -3.27 1.14 -5.70; Cu -3.28 -1.41 -5.72; Ti -2.38 -0.17 6.36; Ti -0.70 2.35 6.36; Cu -0.76 3.65 -5.74; N 2.25 -1.44 6.41; Cu 1.78 3.62 -5.71; Cu -0.72 -3.96 -5.73; N -1.96 -2.28 6.40; N 1.42 2.77 6.41; Cu 4.31 1.10 -5.71; N 1.00 -6.08 4.27; Cu 0.54 -0.15 -7.49; Cu -3.28 3.68 -5.71; N 0.57 -3.97 6.45; N 3.94 1.09 6.41; Cu -1.99 -0.15 -7.47; Ti 4.37 -1.03 6.37; Ti 2.67 -3.55 6.40; Cu 0.54 2.37 -7.50; Ti -1.53 -4.39 6.40; Cu 0.54 -2.68 -7.50; Ti -4.06 -2.71 6.37; Cu 3.06 -0.15 -7.50; Cu -2.00 2.37 -7.49; Cu -1.99 -2.69 -7.47; Cu -5.80 1.14 -5.72; Cu -5.83 -1.41 -5.72; Cu 3.06 2.36 -7.48; Ti -0.33 0.26 8.44; N 4.78 -3.13 6.40; N 1.83 0.67 8.44; N 0.16 -1.83 8.52; Cu -4.53 -0.15 -7.47; N -0.70 2.36 8.40; N -2.38 -0.17 8.44; Ti 2.25 -1.39 8.44; Ti 0.99 -6.07 6.39; Cu 0.53 4.90 -7.48; Ti -2.00 -2.27 8.44; Ti 1.40 2.74 8.44; Cu -4.52 2.39 -7.48; N 3.10 -5.66 6.40; N 6.47 -0.60 6.39; Cu -2.01 4.91 -7.50; Cu -0.71 1.11 -9.27; Ti 3.93 1.05 8.44; Ti 0.56 -3.96 8.48; Cu -0.73 -1.41 -9.25; Cu 1.80 1.10 -9.28; N 4.36 -1.02 8.44; Cu 1.81 -1.43 -9.28; N 2.69 -3.56 8.52; N -1.57 -4.37 8.52; N -4.08 -2.70 8.44; Cu -3.26 1.10 -9.25; Cu -3.25 -1.42 -9.26; Cu -0.73 3.63 -9.27; Cu -0.72 -3.96 -9.27; Cu 1.82 3.64 -9.25; Ti 4.78 -3.08 8.44; Cu -7.05 -0.15 -7.50; Cu -3.25 3.64 -9.28; N 0.96 -6.09 8.52; Ti 3.13 -5.66 8.44; Ti 6.51 -0.60 8.44; Cu 0.47 -1.52 10.62; Cu 0.59 1.09 10.88; Cu -5.78 1.12 -9.27; Cu -5.77 -1.43 -9.25; Cu 0.54 -0.19 -11.07; Cu -1.97 1.07 10.88; Cu -1.98 -0.14 -11.03; Cu -2.00 -1.45 10.96; Cu 0.59 2.39 -11.03; Cu 0.53 -2.66 -11.03; Cu 3.11 1.06 10.96; Cu -2.01 2.34 -11.03; Cu 3.08 -1.40 10.96; Cu 0.57 3.64 10.88; Cu -1.88 -4.05 10.62; Cu -1.95 -2.69 -11.03; Cu -3.25 6.17 -9.28; Cu 3.01 -3.88 10.62; Cu 3.06 2.38 -11.07; Cu 0.56 -3.96 11.06; Cu -4.53 -0.17 -11.03; Cu 0.56 4.87 -11.03; Cu 5.71 1.18 10.62; Cu -4.48 2.35 -11.07; Cu -1.96 4.92 -11.07; Cu 5.60 -1.43 10.88; Cu -4.50 4.89 -11.05; Cu -7.01 -0.20 -11.03; Cu 3.13 -6.48 10.96"}, "run_times": ["relaxations with the learned potential PET-MAD, which propose the guest's sites, 3 runs (108 to 177 atoms): 88 to 297 s each on 16 vCPUs (AMD EPYC, Intel Xeon).", "r²SCAN relaxation, 4 runs (108 to 109 atoms): 95 to 343 s each on 8 vCPUs (AMD EPYC).", "r²SCAN single point, with a search for lower electronic states, in the DFT code, 2 runs (108 to 177 atoms): 36 to 73 s each on one H200.", "r²SCAN single point, with a search for lower electronic states, in the DFT code, 9 runs (108 to 177 atoms): 699 to 2,984 s each on 16 vCPUs (AMD EPYC, AMD EPYC 9755, Intel Xeon).", "PBEsol stresses of the perfect crystal, for its lattice, in the DFT code (1 atoms): 4 s on 16 vCPUs (AMD EPYC).", "PBEsol single point, with a search for lower electronic states, in the DFT code, 2 runs (108 to 177 atoms): 367 to 1,390 s each on 16 vCPUs (AMD EPYC, Intel Xeon).", "PBEsol single point, with a search for lower electronic states, in the DFT code, 3 runs (108 to 177 atoms): 22 to 48 s each on one H200.", "RPBE stresses of the perfect crystal, for its lattice, in the DFT code (1 atoms): 5 s on 16 vCPUs (AMD EPYC).", "RPBE single point, with a search for lower electronic states, in the DFT code, 2 runs (108 to 177 atoms): 314 to 1,219 s each on 16 vCPUs (Intel Xeon).", "RPBE single point, with a search for lower electronic states, in the DFT code, 3 runs (108 to 178 atoms): 30 to 101 s each on one H100.", "r²SCAN relaxation, 20 runs (177 to 178 atoms): 390 to 1,421 s each on 16 vCPUs (AMD EPYC, AMD EPYC 9755, Intel Xeon, Intel Xeon 6975P-C).", "RPBE single point, with a search for lower electronic states, in the DFT code, 2 runs (177 atoms): 39 to 46 s each on one H200.", "r²SCAN relaxation (177 atoms): 19 s on one H200.", "r²SCAN single point, with a search for lower electronic states, in the DFT code, 3 runs (177 to 178 atoms): 78 to 92 s each on one H100.", "PBEsol single point, with a search for lower electronic states, in the DFT code, 2 runs (177 to 178 atoms): 49 to 51 s each on one H100."]}